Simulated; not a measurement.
{"formula": "Rb2NaBO3", "space_group": "C2", "property": "effective masses", "method": {"name": "r²SCAN without spin–orbit coupling or phonons, as the bare bands' conductivity masses, averaged over each edge's carriers at 300 K", "program": "The DFT code and BoltzTraP2 26.3.1", "known_error": "We have no test on bands as narrow as its holes', whose masses depend strongly on the functional, and whose real carriers often hop as small polarons, while in our tests the electrons' masses of 12 semiconductors were 8% off HSE06's."}, "notes": ["A carrier's mass is the harmonic mean over directions.", "The distance to the next band is the least at one k-point, among the states within 0.1 eV of the edge.", "A density-of-states mass gives the effective density of states at 300 K, and can lie under the conductivity mass where a band isn't parabolic.", "Values are capped at 50 mₑ. A heavier mass is only rough, and the interpolation's noise can make it far too light.", "Coordinates of k are in the reciprocal axes of the conventional cell.", "The remaining notes are on the crystal's structure and ground state.", "The gap in r²SCAN is typically 20 to 30% too narrow, by our tests."], "caution": "The crystal's structure or ground state is in some doubt; see the notes after the results.", "structure": {"cell": {"a": 9.592, "b": 6.684, "c": 7.551, "beta": 101.26}, "sites": [["Rb", "2a", 0, 0, 0], ["Rb", "2b", 0, 0.3173, 0.5], ["Rb", "4c", 0.1733, 0.8001, 0.6517], ["Na", "4c", 0.1366, 0.4787, 0.9296], ["B", "4c", 0.1893, 0.7254, 0.2311], ["O", "4c", 0.0748, 0.5991, 0.2378], ["O", "4c", 0.2044, 0.9115, 0.3136], ["O", "4c", 0.2094, 0.166, 0.868]], "relaxed_in": "r²SCAN", "starting_structure": "a calculated one from the Open Quantum Materials Database"}, "values": {"electron_mass_mₑ": 0.5, "electron_masses_by_direction_mₑ": {"along b": 0.48, "at 19° from the normal to the bc plane": 0.49, "at 19° from c": 0.52}, "electron_density_of_states_mass_mₑ": 0.49, "effective_density_of_conduction_states_at_300_K_per_cm3": 8.6e+18, "conduction_bottom_at": "Γ", "distance_to_the_next_conduction_band_eV": 2.21, "hole_mass_mₑ": "over 50", "hole_masses_by_direction_mₑ": {"at 3° from the normal to the bc plane": 33, "along b": "over 50", "at 3° from c": "over 50"}, "hole_density_of_states_mass_mₑ": 31, "effective_density_of_valence_states_at_300_K_per_cm3": 4.3e+21, "valence_top_at": "zone-boundary point k = (1, 0, 0)", "distance_to_the_next_valence_band_eV": 0.01}, "ground_state": {"method": "r²SCAN", "program": "dft", "energy_above_hull_meV_per_atom": 20, "magnetic_order": "none"}, "notes_on_the_results": {"notes": ["Holes, whose edge lies at the zone-boundary point k = (1, 0, 0): 33.1 mₑ at 3° from the normal to the bc plane, 62 along b and 86 at 3° from c, with a harmonic mean of 52. Their density-of-states mass, with all bands and valleys, is 30.8 mₑ. At the edge's own wavevector, the next band lies 0.04 eV lower. Among the states within 0.1 eV of the edge, that vertical distance falls to about 0.01 eV.", "The remaining notes are on the crystal's structure and ground state.", "The crystal's relaxation moved far from the starting structure."]}, "run_times": {"this_property": ["r²SCAN single point with band energies, 5 runs (14 atoms, 45 k-points): from 8 s (bands at 136 k-points) to 17 s (bands at 320 k-points) on 16 vCPUs, summing to 63 s.", "r²SCAN single point with band energies (14 atoms, 45 k-points, bands at 1 k-point): 13 s on 4 vCPUs (Intel Xeon).", "BoltzTraP2, band interpolation and Boltzmann transport (14 atoms, 3 bands, 268 irreducible k-points): 3 s on 4 vCPUs (AMD EPYC).", "Together these used 18 vCPU-minutes."]}}